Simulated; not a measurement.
{"formula": "GaSb", "space_group": "F-43m", "property": "an insulator's onset of absorption, refractive index and limiting solar efficiency", "method": {"name": "an absorption spectrum, starting from the crystal as relaxed in r²SCAN+rVV10", "program": "dft", "settings": {"gap": "G0W0", "wavelength": 589, "thickness": 500}, "run_in": "r²SCAN+rVV10", "by_quantity": ["optical gap: r²SCAN+rVV10 with independent particles and G₀W₀'s gap, where absorption reaches 1 per μm", "band gap: G₀W₀ from r²SCAN", "birefringence: r²SCAN+rVV10 with independent particles and G₀W₀'s gap, at long wavelengths; in size", "electronic permittivity: r²SCAN+rVV10 with independent particles and G₀W₀'s gap", "refractive index: r²SCAN+rVV10 with independent particles and G₀W₀'s gap, at long wavelengths"], "in_general": "Direct transitions are summed as independent particles, usually on r²SCAN's bands, and all are moved by one shift, to the chosen method's least direct gap. Excitons, local fields, phonons and spin–orbit coupling are left out. Abbe numbers are typically a quarter too high, and absorption near the edge is often only half the measured. The DFT code gives the shifted dielectric function and the gap's transitions, from few k-points, since it interpolates by k·p theory. Our own scripts work out the absorption, indices, Kane energy and a film's limiting efficiency under NREL's ASTM G173 spectrum.", "caveats": ["A shift to G₀W₀'s gap, with no excitons to draw the absorption back down, tends to make the index and its dispersion too low, most where the gap is wide."]}, "notes": ["A shift to G₀W₀'s gap, with no excitons to draw the absorption back down, tends to make the index and its dispersion too low, most where the gap is wide. Our tests of the index and the Abbe number were with HSE06's gap."], "values": {"photon_energy_at_which_absorption_reaches_1_per_μm_in_eV": 0.98, "height_of_the_onset_of_absorption_above_the_band_gap_in_eV": 0.06, "Kane_energy_of_the_transition_across_the_least_direct_gap_in_eV": 18.6, "spread_of_the_onset_of_absorption_between_polarisations_in_eV": 0, "absorption_coefficient_at_589_nm_in_per_μm": 12.09, "limiting_solar_efficiency_of_a_film_500_nm_thick_in_%": 27.5, "refractive_index_at_589_nm": 4.87, "refractive_index_at_589_nm_if_that_lies_below_the_direct_gap": null, "long-wave_refractive_index_by_independent_particles": 3.68, "electronic_permittivity_by_independent_particles": 13.52, "birefringence_at_589_nm": 0, "birefringence_at_589_nm_if_that_lies_below_the_direct_gap": null, "long-wave_birefringence_by_independent_particles": 0, "Abbe_number": null, "band_gap_by_G₀W₀_to_which_the_spectrum_is_moved_in_eV": 0.92}, "structure": {"cell": {"a": 6.104}, "sites": [["Ga", "4a", 0, 0, 0], ["Sb", "4c", 0.25, 0.25, 0.25]], "relaxed_in": "r²SCAN+rVV10", "starting_structure": "a calculated one from the Materials Project"}, "notes_on_the_results": {"notes": ["Optical spectrum by independent particles, in the DFT code with r²SCAN+rVV10, without excitons, local fields, phonons or spin–orbit coupling. Every transition is moved up by 0.41 eV, which makes the least direct gap the same as in G₀W₀ from r²SCAN, 0.92 eV. That is also its band gap.", "The transition across r²SCAN+rVV10's least direct gap, at Γ, is allowed: its Kane energy 2|p|²/m is 18.60 eV, as a mean over polarisations. That is summed over the 3 transitions within about 0.03 eV of the lowest.", "Averaged over polarisations, absorption reaches 1 per μm (10⁴ cm⁻¹) at 0.98 eV, which is 0.06 eV above the band gap of 0.92 eV, and 10 per μm at 2.02 eV. At 589 nm (2.10 eV) it is 12 per μm.", "Up to 8 eV, the mean ε₂ has peaks of 18 at 2.4 eV and 32 at 4.3 eV.", "With the ions held, the mean permittivity is 13.52 in the static limit, for a long-wave index of 3.68. At 589 nm the refractive index is 4.87. That photon's energy lies above the direct gap, so the index there is the real part of a complex one, and can change fast with the wavelength. The index doesn't rise from 656 nm to 486, where it is 4.45 and 4.17, so it has no Abbe number.", "Sunlight (AM1.5G) offers 52.1 mA/cm² above the band gap of 0.92 eV, of which a film 500 nm thick on a mirror, with no reflection at its front, absorbs 47.4. With only the radiative loss of a perfect absorber with that gap, the film's efficiency would be 27.5%."]}, "run_times": {"this_calculation": ["G₀W₀@r²SCAN quasiparticle energies with their ground state, 6 runs (2 atoms): from 4 s (2×2×2 k-mesh, 143 bands, 100 eV screening cutoff) to 8.7 min (2×2×2 k-mesh, 1,919 bands, 600 eV screening cutoff) on 4 vCPUs (Intel Xeon), summing to 17 min.", "r²SCAN+rVV10 single point with band energies (2 atoms, 7×7×7 k-mesh, bands at 25 k-points): 3 s on 4 vCPUs (Intel Xeon).", "r²SCAN+rVV10 single point with independent-particle optics, 2 runs (2 atoms, 8×8×8 k-mesh): 5 s (1 k-point for the optics, 5 empty bands) and 11 s (11 empty bands) on 4 vCPUs (Intel Xeon).", "Together these used 69 vCPU-minutes."]}}